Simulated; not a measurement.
{"formula": "Pd6SnSb2", "space_group": "P-62m", "property": "plasma frequency and Fermi velocity", "method": {"name": "r²SCAN", "program": "The DFT code and BoltzTraP2 26.3.1", "known_error": "In our tests on 28 metals, its plasma frequencies missed the measured ones by 13% in the median and were mostly too high, most of all in the magnets Fe and FeSn, at 1.7 and 2.6 times the measured."}, "notes": ["BoltzTraP2 interpolated the bands from 300 irreducible k-points. The sums over the Fermi surface are at 300 K, without spin–orbit coupling. The plasma frequency is Drude's, unscreened. All electrons are taken to have one mean free path λ, which isn't calculated. Correlations that make electrons heavier are left out."], "structure": {"cell": {"a": 7.457, "c": 3.213}, "sites": [["Pd", "3f", 0.3712, 0, 0], ["Pd", "3g", 0.7051, 0, 0.5], ["Sn", "1a", 0, 0, 0], ["Sb", "2d", "1/3", "2/3", 0.5]], "relaxed_in": "r²SCAN", "starting_structure": "a calculated one from the Alexandria database"}, "values": {"plasma_frequency_eV": 4.92, "rms_fermi_velocity_1e5_m_per_s": 7.24, "resistivity_times_mean_free_path_1e-16_ohm_m2": 15.9, "lowest_plasma_frequency_eV": 4.36, "highest_plasma_frequency_eV": 5.17, "resistivity_times_mean_free_path_along_best_axis_1e-16_ohm_m2": 14.4, "resistivity_times_mean_free_path_along_worst_axis_1e-16_ohm_m2": 20.0}, "ground_state": {"method": "r²SCAN", "program": "dft", "energy_above_hull_meV_per_atom": 17, "magnetic_order": "none"}, "notes_on_the_results": {"notes": ["The plasma frequency is 5.17 eV in the ab plane and 4.36 along c, with a root mean square of 4.92. On their own k-mesh, these sums have 0.30 states per eV and atom at the Fermi level.", "The resistivity times λ is 14.4 × 10⁻¹⁶ Ω m² in the ab plane and 20.0 along c, with a harmonic mean of 15.9."]}, "run_times": {"this_property": ["r²SCAN single point with band energies, 2 runs (9 atoms, 324 k-points): 27 s (bands at 64 k-points) and 40 s (bands at 132 k-points) on 4 vCPUs (AMD EPYC).", "r²SCAN single point with band energies, 3 runs (9 atoms, 324 k-points): from 21 s (bands at 320 k-points) to 27 s (bands at 300 k-points) on 16 vCPUs (AMD EPYC), summing to 73 s.", "BoltzTraP2, band interpolation and Boltzmann transport, 3 runs (9 atoms, 5 bands): from 9 s (64 irreducible k-points) to 9 s (300 irreducible k-points) on 4 vCPUs (AMD EPYC), summing to 27 s.", "Together these used 26 vCPU-minutes."]}}